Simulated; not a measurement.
{"material": "amorphous SiO₂/largely crystalline HfO₂ with an oxide layer of 75% Ba and 25% Po", "family": "dipole layers between amorphous silica and largely crystalline hafnia", "design": {"dopant": "Ba", "codopant": "Po", "share": 25}, "added_cations_1e14_per_cm2": {"Ba": 5.44, "Po": 1.81}, "method": "Learned potentials made this structure. NEP89 quenched the two films, and PET-MAD relaxed them, and then, with every mass set to 25 u, melted the middle of the stack at 5000 K, held it at 3200 K for 4.5 ps, cooled it to 1400 K in 9 ps and then to 100 K, and relaxed it. r²SCAN at 500 eV (PAW, Γ point, dipole correction) then relaxed it for up to 12 steps, towards 0.12 eV/Å. Atoms tagged 0 stayed where the potentials put them, and those tagged 2 moved as one body. The undoped stacks' and crystalline oxides' values were calculated beforehand in the DFT code, with the same PAW files. A threshold shift is the vacuum step of a blank, which is the same stack with a layer of HfO₂, less this stack's.", "check_against_measurements": "This method missed its check: for six elements, differences between mean shifts were 0.32 V off, where 0.25 was allowed and predicting no change gives 0.44. That supports a large change's direction, and not its size. The other quantities are unchecked. No measured shift was compared for Ba. No measured shift was compared for Po.", "limits": "There is no silicon channel, gate metal or fixed charge, and the layer was put at the interface by hand. The potentials have no explicit long-range electrostatics. PET-MAD's energies favour large dipoles more than r²SCAN's do, so it probably exaggerates differences between layers. The slab's free faces can set its gap. The melt's height is fixed by an assumed volume for each oxide, which the added thickness mostly repeats.", "note": "This is one small glass. Its step scatters from glass to glass by 0.6 to 1.2 V, depending on the layer, so only the mean of many is a prediction. A state's shares are as the DFT code divides it among the atoms, and another division would give other shares.", "zero_of_the_shifts": "The blank only adds HfO₂ to HfO₂, which should shift nothing, yet its vacuum step lies 0.26 ± 0.05 V from that of the stack with no layer, for an unknown cause. So the zero of these shifts is unsure by about that much, and those from the blank were mostly more negative than the measured ones.", "threshold_shift_of_all_cells_V": {"mean": -1.208, "standard_error": 0.083, "cells": 128, "mean_from_the_stack_with_no_layer": -0.944}, "r2SCAN": {"vacuum_step_hafnia_less_silica_eV": 1.119, "slab_gap_eV": 3.175, "highest_filled_state_shares": {"Si": 0.0, "O": 0.94, "Hf": 0.04, "Ba": 0.0, "Po": 0.01}, "lowest_empty_state_shares": {"Si": 0.23, "O": 0.72, "Hf": 0.0, "Ba": 0.05, "Po": 0.0}, "threshold_shift_V": -2.492, "largest_force_left_eV_per_angstrom": 0.116, "dopants": {"Ba": {"effective_coordination_number": 5.41, "oxygen_bond_angstrom": 2.695, "share_of_its_oxygens_on_Si": 0.64, "share_of_its_oxygens_on_Hf": 0.39}, "Po": {"effective_coordination_number": 4.54, "oxygen_bond_angstrom": 2.155, "share_of_its_oxygens_on_Si": 0.3, "share_of_its_oxygens_on_Hf": 0.7}}, "Si_O_Si_bridges": 41, "oxygens_on_one_Si": 14, "O_O_bonds": 0}, "structure_from_the_learned_potentials": {"cell_angstrom": [10.5, 10.5, 30.0], "elements": "Si Si Si O Si O Si O O O O Si Si Si Si O O Si O Si Si O O Si O Si O O Si O O Si O Si O Si Si O Si Si Si O O O O O O O O Si O O O O Si O O O O O O O O O O O O O O O O O O Hf Hf O O O O O O O O O Hf O O O O O O O O Hf O O O Hf O Hf O O Hf O Hf Hf Hf O O O Hf O O Hf Hf O O Hf O O Hf Hf O O O Hf Hf O O Hf Hf O Hf O O O O Hf Hf O O Hf O O Ba Ba O O O O O Po Ba Ba O O O O Ba Ba Po O", "tags": "101111000111011101011101101001101000010001110000010101001001000001010111211112112111222122212111221211221122222222112222112121111211212112121221111111111111111111", "positions_angstrom": [[2.897, 4.899, 17.652], [4.583, 10.281, 6.332], [3.017, 5.396, 11.296], [1.233, 1.368, 15.45], [0.96, 2.104, 14.061], [8.239, 4.025, 10.332], [7.96, 3.932, 8.718], [3.571, 0.845, 5.575], [2.392, 4.998, 7.837], [7.606, 3.726, 18.469], [5.845, 6.85, 9.903], [5.721, 6.59, 11.531], [2.43, 1.911, 6.092], [3.914, 1.749, 13.401], [4.055, 2.574, 10.64], [3.083, 1.214, 10.241], [4.439, 0.126, 7.935], [0.48, 5.115, 13.27], [9.932, 1.533, 7.591], [8.452, 5.343, 11.293], [6.474, 8.912, 13.436], [4.143, 5.666, 18.289], [4.771, 2.489, 9.113], [4.653, 3.088, 16.006], [3.159, 3.885, 10.722], [3.667, 1.329, 8.737], [3.021, 6.398, 10.012], [2.744, 3.464, 5.663], [8.448, 7.494, 6.889], [10.242, 1.405, 13.233], [4.596, 2.88, 14.382], [3.612, 7.319, 6.62], [9.612, 4.984, 12.335], [7.721, 10.218, 6.151], [0.664, 5.128, 5.971], [2.115, 6.365, 8.668], [6.062, 6.389, 8.358], [2.33, 2.088, 13.057], [2.249, 4.91, 6.212], [8.604, 1.15, 8.445], [9.87, 1.815, 5.987], [1.722, 5.419, 12.231], [6.005, 3.892, 16.416], [8.769, 6.63, 10.373], [9.361, 3.34, 5.65], [0.924, 1.578, 5.522], [7.606, 2.42, 8.26], [9.434, 7.773, 8.167], [8.337, 8.736, 5.849], [10.022, 7.4, 9.627], [4.711, 6.505, 7.498], [4.8, 2.19, 11.991], [7.852, 10.403, 7.764], [10.322, 8.692, 10.465], [9.651, 4.77, 6.393], [9.295, 4.494, 7.966], [0.642, 6.303, 9.293], [6.132, 10.405, 5.806], [3.072, 6.178, 5.563], [6.988, 5.641, 11.962], [4.128, 8.732, 6.033], [7.008, 7.414, 7.583], [8.808, 6.131, 6.059], [6.715, 4.896, 8.348], [2.352, 7.602, 7.629], [7.007, 10.305, 12.842], [8.712, 0.802, 5.408], [1.67, 5.835, 17.208], [2.51, 1.845, 7.719], [8.911, 0.862, 9.967], [4.407, 5.794, 12.034], [0.626, 3.734, 14.094], [8.694, 1.644, 24.519], [3.559, 0.013, 20.442], [8.805, 10.398, 20.414], [5.016, 0.006, 18.961], [7.499, 8.827, 20.051], [8.664, 3.395, 22.564], [6.667, 6.633, 17.488], [9.795, 1.605, 21.01], [1.01, 8.63, 24.592], [4.386, 8.676, 20.981], [4.2, 8.133, 18.379], [9.902, 5.174, 20.898], [4.819, 5.132, 23.049], [8.698, 8.636, 24.528], [8.661, 10.383, 22.572], [9.951, 8.636, 20.92], [5.938, 3.386, 22.752], [3.448, 1.637, 24.531], [8.667, 6.894, 22.563], [5.031, 3.19, 18.996], [0.694, 6.889, 22.763], [3.623, 3.2, 20.437], [2.38, 1.678, 20.205], [9.82, 4.949, 17.118], [3.45, 8.627, 24.519], [7.408, 6.885, 24.145], [4.743, 1.627, 21.041], [10.074, 5.14, 23.05], [8.113, 4.938, 14.888], [7.512, 1.443, 19.925], [7.403, 3.39, 24.145], [3.415, 6.866, 22.571], [8.238, 6.878, 20.515], [6.114, 8.452, 18.518], [10.074, 8.635, 23.062], [3.409, 10.389, 22.574], [3.41, 3.377, 22.565], [3.448, 5.123, 24.525], [10.075, 1.638, 23.057], [1.008, 1.638, 24.587], [1.005, 5.138, 24.583], [7.406, 10.387, 24.153], [0.001, 6.617, 16.199], [2.222, 4.08, 18.93], [0.686, 3.388, 22.766], [2.159, 10.384, 24.162], [6.259, 8.633, 24.576], [0.688, 10.385, 22.779], [6.045, 5.019, 18.896], [3.752, 6.984, 20.07], [6.253, 5.136, 24.574], [3.323, 3.932, 16.433], [8.695, 5.144, 24.516], [0.334, 5.209, 19.062], [8.197, 3.817, 16.54], [1.74, 6.828, 19.742], [4.413, 5.128, 20.832], [2.158, 6.88, 24.156], [0.556, 8.511, 19.063], [0.649, 8.359, 16.989], [4.818, 1.637, 23.055], [2.092, 9.708, 19.322], [6.256, 1.643, 24.578], [9.573, 6.88, 18.939], [6.924, 9.943, 17.343], [4.826, 8.631, 23.052], [8.612, 3.257, 20.358], [5.934, 10.387, 22.768], [4.072, 0.255, 13.809], [2.158, 3.384, 24.154], [5.94, 6.882, 22.754], [7.398, 4.984, 20.532], [9.193, 10.074, 15.905], [3.573, 9.695, 16.032], [10.102, 3.357, 19.083], [6.089, 6.865, 19.863], [5.728, 8.09, 12.125], [4.537, 1.602, 16.674], [5.654, 8.689, 14.808], [7.013, 6.694, 15.28], [7.744, 2.285, 13.265], [7.548, 9.277, 10.455], [8.421, 2.062, 15.816], [0.436, 6.34, 14.292], [9.833, 10.17, 18.707], [8.7, 7.502, 16.033], [0.695, 0.437, 11.139], [1.092, 1.611, 18.082], [6.253, 1.367, 18.122], [7.782, 7.934, 13.641]]}, "structure_after_r2SCAN": {"cell_angstrom": [10.5, 10.5, 30.0], "elements": "Si Si Si O Si O Si O O O O Si Si Si Si O O Si O Si Si O O Si O Si O O Si O O Si O Si O Si Si O Si Si Si O O O O O O O O Si O O O O Si O O O O O O O O O O O O O O O O O O Hf Hf O O O O O O O O O Hf O O O O O O O O Hf O O O Hf O Hf O O Hf O Hf Hf Hf O O O Hf O O Hf Hf O O Hf O O Hf Hf O O O Hf Hf O O Hf Hf O Hf O O O O Hf Hf O O Hf O O Ba Ba O O O O O Po Ba Ba O O O O Ba Ba Po O", "tags": "101111000111011101011101101001101000010001110000010101001001000001010111211112112111222122212111221211221122222222112222112121111211212112121221111111111111111111", "positions_angstrom": [[3.293, 4.941, 17.589], [4.583, 10.281, 6.332], [3.066, 5.404, 11.276], [1.39, 1.437, 15.419], [1.054, 2.136, 14.031], [8.25, 4.029, 10.328], [7.96, 3.932, 8.718], [3.571, 0.845, 5.575], [2.392, 4.998, 7.837], [7.938, 3.757, 18.392], [5.86, 6.851, 9.908], [5.764, 6.608, 11.549], [2.43, 1.911, 6.092], [3.962, 1.629, 13.364], [4.071, 2.55, 10.647], [3.072, 1.209, 10.23], [4.439, 0.126, 7.935], [0.547, 5.149, 13.241], [9.932, 1.533, 7.591], [8.479, 5.344, 11.294], [6.562, 8.943, 13.46], [4.556, 5.706, 18.192], [4.771, 2.489, 9.113], [4.926, 2.966, 15.951], [3.236, 3.895, 10.716], [3.667, 1.329, 8.737], [3.04, 6.408, 9.99], [2.744, 3.464, 5.663], [8.448, 7.494, 6.889], [10.324, 1.407, 13.245], [4.737, 2.692, 14.343], [3.612, 7.319, 6.62], [9.678, 5.037, 12.304], [7.721, 10.218, 6.151], [0.664, 5.128, 5.971], [2.115, 6.365, 8.668], [6.062, 6.389, 8.358], [2.41, 2.099, 13.012], [2.249, 4.91, 6.212], [8.604, 1.15, 8.445], [9.87, 1.815, 5.987], [1.754, 5.427, 12.164], [6.36, 3.676, 16.184], [8.763, 6.616, 10.339], [9.361, 3.34, 5.65], [0.924, 1.578, 5.522], [7.606, 2.42, 8.26], [9.434, 7.773, 8.167], [8.337, 8.736, 5.849], [10.024, 7.378, 9.62], [4.711, 6.505, 7.498], [4.844, 2.096, 11.952], [7.852, 10.403, 7.764], [10.365, 8.652, 10.462], [9.651, 4.77, 6.393], [9.295, 4.494, 7.966], [0.64, 6.281, 9.272], [6.132, 10.405, 5.806], [3.072, 6.178, 5.563], [7.026, 5.649, 11.974], [4.128, 8.732, 6.033], [7.008, 7.414, 7.583], [8.808, 6.131, 6.059], [6.715, 4.896, 8.348], [2.352, 7.602, 7.629], [6.974, 10.372, 12.848], [8.712, 0.802, 5.408], [2.059, 5.858, 17.108], [2.51, 1.845, 7.719], [8.955, 0.857, 9.954], [4.438, 5.819, 12.022], [0.705, 3.758, 14.034], [9.156, 1.711, 24.442], [3.994, 0.075, 20.385], [9.257, 10.468, 20.348], [5.509, 0.014, 18.976], [7.96, 8.897, 20.006], [9.126, 3.462, 22.487], [7.099, 6.583, 17.425], [10.238, 1.678, 20.92], [1.471, 8.697, 24.515], [4.818, 8.734, 20.893], [4.645, 8.167, 18.302], [10.364, 5.281, 20.818], [5.28, 5.199, 22.972], [9.159, 8.703, 24.451], [9.123, 10.45, 22.495], [10.425, 8.707, 20.831], [6.4, 3.453, 22.675], [3.91, 1.704, 24.454], [9.128, 6.961, 22.486], [5.429, 3.227, 18.901], [1.156, 6.956, 22.686], [4.041, 3.251, 20.38], [2.805, 1.736, 20.165], [10.152, 5.033, 17.039], [3.911, 8.694, 24.442], [7.87, 6.952, 24.068], [5.187, 1.692, 20.952], [10.536, 5.207, 22.973], [8.364, 4.996, 14.824], [7.96, 1.496, 19.8], [7.864, 3.457, 24.068], [3.876, 6.933, 22.494], [8.702, 6.951, 20.441], [6.539, 8.573, 18.5], [10.536, 8.702, 22.985], [3.87, 10.456, 22.497], [3.871, 3.444, 22.488], [3.909, 5.19, 24.448], [10.536, 1.705, 22.98], [1.469, 1.705, 24.51], [1.466, 5.205, 24.506], [7.867, 10.454, 24.076], [0.341, 6.696, 16.189], [2.628, 4.157, 18.894], [1.148, 3.455, 22.689], [2.62, 10.451, 24.085], [6.72, 8.7, 24.499], [1.149, 10.452, 22.702], [6.442, 5.088, 18.909], [4.184, 7.047, 19.998], [6.715, 5.204, 24.497], [3.676, 3.916, 16.4], [9.156, 5.211, 24.439], [0.749, 5.277, 19.005], [8.531, 3.888, 16.494], [2.185, 6.912, 19.652], [4.893, 5.182, 20.723], [2.619, 6.947, 24.079], [1.013, 8.599, 18.998], [1.094, 8.428, 16.905], [5.279, 1.704, 22.978], [2.565, 9.795, 19.166], [6.717, 1.71, 24.501], [10.033, 6.971, 18.817], [7.379, 10.002, 17.289], [5.287, 8.698, 22.975], [9.025, 3.292, 20.287], [6.395, 10.454, 22.691], [4.013, 0.118, 13.725], [2.62, 3.451, 24.076], [6.402, 6.949, 22.677], [7.867, 5.053, 20.467], [9.617, 10.178, 15.907], [3.745, 9.585, 16.119], [10.482, 3.44, 18.991], [6.545, 6.953, 19.806], [5.771, 8.094, 12.164], [4.813, 1.521, 16.693], [5.822, 8.663, 14.854], [7.358, 6.764, 15.27], [7.75, 2.302, 13.425], [7.639, 9.292, 10.578], [8.788, 2.124, 15.836], [0.612, 6.382, 14.25], [10.285, 10.242, 18.638], [9.064, 7.61, 15.914], [0.747, 0.368, 11.212], [1.511, 1.7, 18.044], [6.63, 1.433, 18.068], [7.934, 8.042, 13.52]]}, "run_times": ["melt and quench of 2 cells with the learned potential PET-MAD, 64 runs (162 atoms): 1,970 to 12,846 s each on 4 vCPUs (AMD EPYC, Intel Xeon).", "r²SCAN relaxation, 128 runs (162 atoms): 371 to 2,532 s each on 16 vCPUs (AMD EPYC, Intel Xeon).", "HSE06 single point, 4 runs (162 atoms): 584 to 1,464 s each on 16 vCPUs (AMD EPYC, Intel Xeon)."]}